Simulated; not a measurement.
{"formula": "KC6OF5·2H2O", "space_group": "C2/c", "property": "spin–orbit splittings at the band edges", "method": {"name": "r²SCAN with spin–orbit coupling", "program": "dft", "known_error": "In our tests on 11 semiconductors with no atom heavier than tellurium, r²SCAN's split-off energies were typically 5% under the measured ones (in Carrier and Wei, arXiv:cond-mat/0403409), while its gaps are usually too narrow, and its spin splittings have had only one test against measurement (Sakano et al., arXiv:1205.3005)."}, "notes": ["The bands, and so the gap, were made self-consistent with spin–orbit coupling, with no atom moved.", "The crystal has an inversion, which with time reversal keeps every level twofold, so no band's spins are split.", "The remaining notes are on the crystal's structure and ground state.", "The gap in r²SCAN+rVV10 is typically 20 to 30% too narrow, by our tests."], "structure": {"cell": {"a": 9.208, "b": 18.147, "c": 6.775, "beta": 132.77}, "sites": [["K", "4e", 0, 0.0684, 0.25], ["H", "8f", 0.1616, 0.4772, 0.7464], ["H", "8f", 0.1628, 0.4634, 0.0833], ["C", "4e", 0, 0.6471, 0.25], ["C", "4e", 0, 0.8041, 0.25], ["C", "8f", 0.0674, 0.2348, 0.6496], ["C", "8f", 0.0682, 0.311, 0.6517], ["O", "4e", 0, 0.5752, 0.25], ["O", "8f", 0.2496, 0.4895, 0.2552], ["F", "4e", 0, 0.8781, 0.25], ["F", "8f", 0.135, 0.1981, 0.5538], ["F", "8f", 0.1404, 0.3467, 0.5602]], "relaxed_in": "r²SCAN+rVV10", "starting_structure": "a calculated one from the Materials Cloud three-dimensional crystals database, as copied in the data set Massive Atomic Diversity"}, "values": {"r²SCAN_gap_without_the_coupling_eV": 2.83, "r²SCAN_gap_with_the_coupling_eV": 2.83, "valence_top_at": "Γ", "conduction_bottom_at": "Γ", "valence_spin_splitting_meV": 0, "valence_spin_splitting_coefficient_α_eV_Å": 0, "conduction_spin_splitting_meV": 0, "conduction_spin_splitting_coefficient_α_eV_Å": 0}, "ground_state": {"method": "r²SCAN+rVV10", "program": "dft", "energy_above_hull_meV_per_atom": 336, "magnetic_order": "none"}, "notes_on_the_results": {"notes": ["Without the coupling, neither edge is a threefold level that lies clear of the other bands, so no split-off energy is given."]}, "run_times": {"this_property": ["r²SCAN single point (38 atoms, 24 k-points): 13 s on 4 vCPUs (AMD EPYC).", "r²SCAN single point (38 atoms, 96 k-points): 12 s on 16 vCPUs (AMD EPYC).", "r²SCAN single point with band energies, 2 runs (38 atoms, 24 k-points): 6 s (bands at 5 k-points) and 10 s (bands at 66 k-points) on 16 vCPUs (AMD EPYC).", "r²SCAN+SOC single point with band energies (38 atoms, 24 k-points, with a search for the band edges over many further k-points): 21 s on 16 vCPUs (AMD EPYC).", "Together these used 14 vCPU-minutes."]}}